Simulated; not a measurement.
{"formula": "Rh2InSi", "space_group": "Pmmn", "property": "relaxed structure and formation energy", "method": {"name": "r²SCAN", "program": "dft", "known_error": "On alloys and other crystals with few anions or none in our tests, it missed measured formation enthalpies by 0.05 eV per atom and volumes by 1.5% on average. Its competing phases and elements may have used any of our builds. Put on one zero, their energies agreed within 0.13 meV per atom in nine of ten, but about one magnetic run in fifty ended in another state."}, "notes": ["A learned potential took the relaxation's first steps, and DFT finished it. No distortion of lower symmetry was looked for, except any that an order of spins or orbitals brings, so the crystal may be unstable against one.", "The hull is built from a list of measured and predicted phases of these elements, in the same method. Most of those were relaxed by a learned potential and then loosely by DFT, which in a few left the potential's cell as it was.", "In our tests the cohesive energies of 22 transition metals missed by 0.4 eV per atom on average, and a compound carries its elements' errors in proportion.", "The states at the Fermi level are averaged over about 0.1 eV.", "The formation energy is relative to fcc Rh, tetragonal In and diamond Si.", "Our list of phases has no other structure of this formula, so none was compared."], "values": {"formation_energy_eV_per_atom": -0.685, "energy_above_hull_meV_per_atom": 17, "cohesive_energy_eV_per_atom": 5.17, "band_gap_eV": 0.0, "states_at_fermi_level_per_eV_per_atom": 0.3, "unenhanced_sommerfeld_coefficient_mJ_per_K2_per_mol_of_atoms": 0.7, "density_g_per_cm3": 8.81, "volume_Å3_per_atom": 16.43, "magnetic_order": "none", "dimensions_of_bonding": 3, "is_polar": false, "nearest_neighbours_Å": {"Rh–Si": 2.33, "Rh–In": 2.79}, "neighbours": {"Rh": "3 Si (2 at 2.33 and 1 at 2.40 Å), 3 In (1 at 2.79 and 2 at 2.81 Å) and 4 Rh (1 at 2.86, 1 at 2.88 and 2 at 3.02 Å)", "In": "6 Rh (2 at 2.79 and 4 at 2.81 Å), 2 Si at 3.41 Å and 6 In (4 at 3.44 and 2 at 3.52 Å)", "Si": "6 Rh (4 at 2.33 and 2 at 2.40 Å) [distorted trigonal prism]"}, "shortest_distances_of_other_pairs_Å": {"Si–Si": 3.52}, "lowest_mixture_of_other_formulas": [{"formula": "Rh3Si2", "space_group": "P-3m1", "share_of_atoms": 0.625, "formation_energy_eV_per_atom": -0.858, "structure_is_from": "the Materials Project"}, {"formula": "RhIn3", "space_group": "P4_2/mnm", "share_of_atoms": 0.222, "formation_energy_eV_per_atom": -0.392, "structure_is_from": "the Materials Project"}, {"formula": "Rh5In6", "space_group": "P-3m1", "share_of_atoms": 0.153, "formation_energy_eV_per_atom": -0.512, "structure_is_from": "our own calculations"}], "energy_above_that_mixture_meV_per_atom": 17}, "structure": {"origin_choice": 2, "cell": {"a": 3.516, "b": 5.739, "c": 6.514}, "sites": [["Rh", "4e", 0.25, 0.5008, 0.1885], ["In", "2a", 0.25, 0.25, 0.5555], ["Si", "2b", 0.25, 0.75, 0.8934]], "relaxed_in": "r²SCAN", "before_relaxation": {"source": "a calculated one from the Alexandria database", "space_group": "Pmmn", "origin_choice": 2, "cell": {"a": 3.543, "b": 5.787, "c": 6.568}, "sites": [["Rh", "4e", 0.25, 0.5009, 0.1892], ["In", "2a", 0.25, 0.25, 0.5554], ["Si", "2b", 0.25, 0.75, 0.8947]]}}, "notes_on_the_results": {"notes": ["The relaxed crystal is itself among the listed phases, one from Alexandria.", "No lower state came from starting with parallel spins."]}, "run_times": {"relaxation_and_ground_state": ["The learned potential PET-MAD, first guess at the structure, which DFT may not use (8 atoms): 10 s on 4 vCPUs (Intel Xeon).", "r²SCAN single point, 5 runs (8 atoms): from 5 s (72 k-points, spin-polarised) to 21 s (240 k-points, spin-polarised, light settings) on 4 vCPUs, summing to 68 s.", "r²SCAN relaxation (8 atoms, 320 k-points, 5 steps): 10 s on 16 vCPUs (AMD EPYC).", "r²SCAN relaxation (8 atoms, 660 k-points, 6 steps): 55 s on 4 vCPUs (Intel Xeon).", "r²SCAN single point with band energies (8 atoms, 320 k-points, bands at 282 k-points): 18 s on 4 vCPUs (Intel Xeon 6975P-C).", "Together these used 13 vCPU-minutes."]}}